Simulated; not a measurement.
{"formula": "MgHf2ZrRh4", "space_group": "R-3m", "property": "relaxed structure and formation energy", "method": {"name": "r²SCAN", "program": "dft", "known_error": "On alloys and other crystals with few anions or none in our tests, it missed measured formation enthalpies by 0.05 eV per atom and volumes by 1.5% on average. Its competing phases and elements may have used any of our builds. Put on one zero, their energies agreed within 0.13 meV per atom in nine of ten, but about one magnetic run in fifty ended in another state."}, "notes": ["A learned potential took the relaxation's first steps, and DFT finished it. No distortion of lower symmetry was looked for, except any that an order of spins or orbitals brings, so the crystal may be unstable against one.", "The values with spin–orbit coupling rest on a further run, with no atom moved. All the others leave it out.", "The hull is built from a list of measured and predicted phases of these elements, in the same method. Most of those were relaxed by a learned potential and then loosely by DFT, which in a few left the potential's cell as it was.", "In our tests the cohesive energies of 22 transition metals missed by 0.4 eV per atom on average, and a compound carries its elements' errors in proportion.", "The states at the Fermi level are averaged over about 0.1 eV.", "A label such as Rh1 counts that element's sites, in the structure's order.", "Our list of phases has no other structure of this formula, so none was compared."], "caution": "Some of these results are doubtful; see the notes after them.", "structure": {"cell": {"a": 4.568, "c": 22.362}, "sites": [["Mg", "3a", 0, 0, 0], ["Hf", "6c", 0, 0, 0.255], ["Zr", "3b", 0, 0, 0.5], ["Rh", "6c", 0, 0, 0.1278], ["Rh", "6c", 0, 0, 0.3781]], "relaxed_in": "r²SCAN", "before_relaxation": {"source": "a calculated one from the Alexandria database", "space_group": "R-3m", "cell": {"a": 4.595, "c": 22.489}, "sites": [["Mg", "3a", 0, 0, 0], ["Hf", "6c", 0, 0, 0.2549], ["Zr", "3b", 0, 0, 0.5], ["Rh", "6c", 0, 0, 0.1276], ["Rh", "6c", 0, 0, 0.3776]]}}, "values": {"formation_energy_eV_per_atom": -0.867, "energy_above_hull_meV_per_atom": 50, "cohesive_energy_eV_per_atom": 6.1, "band_gap_eV": 0.0, "states_at_fermi_level_per_eV_per_atom": 0.76, "unenhanced_sommerfeld_coefficient_mJ_per_K2_per_mol_of_atoms": 1.79, "density_g_per_cm3": 10.9, "volume_Å3_per_atom": 16.84, "magnetic_order": "none", "formation_energy_with_spin_orbit_eV_per_atom": -0.87, "band_gap_with_spin_orbit_eV": 0.0, "states_at_fermi_level_with_spin_orbit_per_eV_per_atom": 0.77, "dimensions_of_bonding": 3, "is_polar": false, "nearest_neighbours_Å": {"Zr–Rh": 2.73, "Hf–Rh": 2.74, "Mg–Rh": 2.82}, "neighbours": {"Mg": "8 Rh (6 at 2.82 and 2 at 2.86 Å) and 6 Hf at 3.17 Å", "Hf": "8 Rh at 2.74 to 2.86 Å, 3 Mg at 3.17 Å and 3 Zr at 3.30 Å", "Zr": "8 Rh (2 at 2.73 and 6 at 2.78 Å) and 6 Hf at 3.30 Å", "Rh1": "3 Zr at 2.78 Å, 4 Hf (1 at 2.85 and 3 at 2.86 Å), 1 Mg at 2.86 Å and 6 Rh (3 at 3.16 and 3 at 3.23 Å)", "Rh2": "1 Zr at 2.73 Å, 4 Hf (3 at 2.74 and 1 at 2.75 Å), 3 Mg at 2.82 Å and 6 Rh (3 at 3.23 and 3 at 3.31 Å)"}, "lowest_mixture_of_other_formulas": [{"formula": "MgHfRh2", "space_group": "Fm-3m", "share_of_atoms": 0.5, "formation_energy_eV_per_atom": -0.906, "structure_is_from": "the Materials Project"}, {"formula": "HfZrRh2", "space_group": "Cmcm", "share_of_atoms": 0.5, "formation_energy_eV_per_atom": -0.929, "structure_is_from": "OQMD"}], "energy_above_that_mixture_meV_per_atom": 50}, "notes_on_the_results": {"notes": ["In a separate calculation of its elastic constants at 0 K, a strain lowered the structure's energy, so it came out mechanically unstable. These values are for it undistorted.", "The formation energy is relative to hcp Mg, hcp Hf, ω-Zr (lower in r²SCAN than its usual form) and fcc Rh.", "No lower state came from starting with parallel or opposed spins."]}, "run_times": {"relaxation_and_ground_state": ["The learned potential PET-MAD, first guess at the structure, which DFT may not use (8 atoms): 10 s on 4 vCPUs (AMD EPYC).", "r²SCAN single point, 11 runs: from 9 s (8 atoms, 256 k-points, light settings) to 37 s (16 atoms, 128 k-points, spin-polarised, light settings) on 4 vCPUs (AMD EPYC), summing to 3.8 min.", "r²SCAN relaxation (8 atoms, 256 k-points, 5 steps): 19 s on 4 vCPUs (AMD EPYC).", "r²SCAN relaxation (8 atoms, 864 k-points, 4 steps): 19 s on 16 vCPUs (AMD EPYC).", "r²SCAN single point with band energies (8 atoms, 392 k-points, bands at 180 k-points): 9 s on 16 vCPUs (AMD EPYC).", "r²SCAN single point with density of states (8 atoms, 196 k-points, 1,568-point k-mesh for the density of states): 26 s on 4 vCPUs (AMD EPYC).", "r²SCAN+SOC single point with density of states (8 atoms, 196 k-points, 1,568-point k-mesh for the density of states): 24 s on 16 vCPUs (AMD EPYC).", "Together these used 33 vCPU-minutes."]}}